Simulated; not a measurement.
{"formula": "MgHf3Ru2", "space_group": "P4/mmm", "property": "orbital make-up of the electronic states", "method": {"name": "r²SCAN, with Löwdin's projections of the states", "program": "our DFT code", "known_error": "In our tests on 61 crystals, our DFT code and VASP agreed within 0.05 eV on a centre and 1 point on a share nine times in ten, but another choice of orbitals often changes a share by 10 to 60% of itself, and typically moves a centre by 0.1 eV, or by 0.3 for an early metal's d and 0.7 for a metal's p."}, "notes": ["Our DFT code projects the states on free atoms' orbitals, made orthogonal by Löwdin's method, and our own script averages over energy, so counts and shares are approximate.", "A shell's centre is the mean energy of the middle 80% of its filled states, over all its element's atoms, and its marks are the means around their 10% and 90% points. Its count includes its share of the bonds, so a formally empty shell has one too.", "Energies are from the Fermi level, and states are counted down to −12 eV, or −17 for Hf 5d. A shell may have gaps between its marks, so its centre is a mean and needn't be a level. Weight in a distant band can pull a mark far out, and the centre too.", "Densities of states are of both spins, and are converged to about 5%, except beside narrow peaks and in dips. Those at the Fermi level are averaged over about 0.1 eV, so beside a steep edge they take in its tail.", "The rest of the states lies in shells that aren't named, such as most elements' outer s, or in no orbital, as between the atoms. Most metals' empty p shells aren't projected on, so their neighbours' counts and shares take in part of that weight.", "These states are calculated without spin–orbit coupling, which would split Hf 5d."], "values": {"filled_shells": {"Hf 5d": {"electrons_per_atom": 3.1, "centre_eV": -2.45, "lower_mark_eV": -4.4, "upper_mark_eV": -0.4}, "Ru 4d": {"electrons_per_atom": 7.4, "centre_eV": -2.88, "lower_mark_eV": -4.3, "upper_mark_eV": -1.6}}, "states_at_the_fermi_level_per_eV_per_atom": 0.24, "mean_states_per_eV_per_atom_in_ranges_from_the_fermi_level": {"−1.5 to 0 eV": 0.53, "−0.3 to 0 eV": 0.49, "0 to 0.3 eV": 0.18, "0 to 1.5 eV": 0.82}, "shares_at_the_fermi_level_percent": {"Hf 5d": 66, "Ru 4d": 15, "the rest": 18}, "states_at_the_fermi_level_per_eV_per_atom_of_its_element": {"Hf 5d": 0.31, "Ru 4d": 0.11}}, "structure": {"cell": {"a": 3.261, "c": 10.223}, "sites": [["Mg", "1a", 0, 0, 0], ["Hf", "1d", 0.5, 0.5, 0.5], ["Hf", "2h", 0.5, 0.5, 0.1875], ["Ru", "2g", 0, 0, 0.3406]], "relaxed_in": "r²SCAN", "starting_structure": "a calculated one from the Alexandria database"}, "ground_state": {"method": "r²SCAN", "program": "our DFT code", "energy_above_hull_meV_per_atom": 98, "magnetic_order": "none"}, "notes_on_the_results": {"notes": ["Within 1.5 eV of the Fermi level the density of states, per eV and atom and averaged over about 0.1 eV, is highest (1.39) at +1.15 eV. Within 1.5 eV of the Fermi level it is lowest (0.16) at +0.10 eV."]}, "run_times": {"this_property": ["Our DFT code, r²SCAN single point with density of states (6 atoms, 484 k-points, 2,800-point k-mesh for the density of states): 67 s on 4 vCPUs (Intel Xeon)."]}}